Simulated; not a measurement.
{"formula": "Na2NiIO6", "space_group": "C2/m", "property": "magnetic ground state among collinear orders", "method": {"name": "r²SCAN", "program": "dft", "known_error": "On oxides and halides that come out as metals without a U in our tests, it told rightly whether a magnet has a net moment or is an antiferromagnet in 25 of 44, and gave moments to 32 of 38 that have no magnetic order. Its competing phases and elements may have used any of our builds. Put on one zero, their energies agreed within 0.13 meV per atom in nine of ten, but about one magnetic run in fifty ended in another state."}, "notes": ["The moments are spins alone, and a site's is that within a sphere whose radius is about 0.4 of its atom's shortest bond.", "A label such as O1 counts that element's sites, in the structure's order.", "The values with spin–orbit coupling rest on a further run, with no atom moved and the spins started along c. All the others leave it out.", "Without a U, r²SCAN can turn an insulating oxide or halide with moments into a metal.", "r²SCAN can give a metal moments that are too large, or that the real one lacks, and can choose the wrong order."], "caution": "Some of these results are doubtful; see the notes after them.", "structure": {"cell": {"a": 9.25, "b": 5.403, "c": 5.397, "beta": 125.86}, "sites": [["Na", "4i", 0.2497, 0, 0.7623], ["Ni", "2a", 0, 0, 0], ["I", "2d", 0, 0.5, 0.5], ["O", "4i", 0.2586, 0, 0.3515], ["O", "8j", 0.0493, 0.2569, 0.7872]], "relaxed_in": "r²SCAN", "starting_structure": "a calculated one from the Alexandria database"}, "values": {"magnetic_order": "ferromagnetic", "kind_of_order_is_decided_in_this_method": true, "net_moment_μB_per_formula_unit": 3.0, "magnetisation_T": 0.32, "site_moments_μB": {"Ni": 1.86, "O1": 0.18, "O2": 0.17}, "spin_polarisation_at_fermi_level_percent": -100, "whole_band_gap_of_the_insulating_spin_eV": 2.41, "with_spin_orbit": {"sizes_of_spin_moments_μB": {"Ni": 1.86, "O": 0.17}, "net_spin_moment_μB_per_formula_unit": 2.99}, "without_it_on_the_same_k_points": {"sizes_of_spin_moments_μB": {"Ni": 1.86, "O": 0.17}, "net_spin_moment_μB_per_formula_unit": 3.0}, "list_of_orders": [{"order": "parallel spins", "energy_meV_per_magnetic_atom": 0}, {"order": "spins opposed in all of the Ni–Ni pairs at 5.35 Å, none at 5.40 Å and none at 7.50 Å", "energy_meV_per_magnetic_atom": 19.2}, {"order": "spins opposed in half of the Ni–Ni pairs at 5.35 Å, all at 5.40 Å and none at 7.50 Å", "energy_meV_per_magnetic_atom": 31}, {"order": "spins opposed in 1/4 of the Ni–Ni pairs at 5.35 Å, 1/4 at 5.40 Å and half at 7.50 Å", "energy_meV_per_magnetic_atom": 32}]}, "ground_state": {"method": "r²SCAN", "program": "dft", "energy_above_hull_meV_per_atom": 141}, "notes_on_the_results": {"notes": ["By their coarse meshes of k-points, the list's energies can be several meV off.", "The polarisation is averaged over about 0.1 eV, and is negative since it favours the minority spin.", "The crystal lies 141 meV per atom above another structure of this formula, one from our own calculations in space group C2/c.", "This is the lowest state found from nine collinear starts. The list's distances and energies, per Ni, are from rougher runs with fewer k-points, on the structure relaxed from parallel spins. With the two compared states relaxed and with the full k-points, the best other state lies 16.5 meV per Ni higher. The list leaves out further states, from +40 up.", "It is a half-metal, with its gap in the majority spin."]}}